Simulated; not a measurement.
{"formula": "RbFeNbSe3", "space_group": "P2_1/m", "property": "altermagnetism and spin splitting", "method": {"name": "r²SCAN", "program": "dft", "known_error": "Its classing of a given order agreed with a second analysis for all 137 antiferromagnets in our tests, so it is as sure as the calculated order and structure."}, "notes": ["These values belong to the calculated collinear order, which may well not be the real one, and another order would have others.", "In the calculated order, spins are parallel out to 2.68 Å, and opposed in all of the Fe–Nb pairs at 2.83 Å and in none of the Fe–Fe pairs at 3.72 Å. The real crystal's pattern can be another.", "The remaining notes are on the crystal's structure and ground state.", "r²SCAN's large moments can open a gap in a chalcogenide or pnictide of Fe, Co or Ni that is really a metal, as FeSe is, though a real gap may also be over twice as wide.", "r²SCAN can choose the wrong magnetic order, or give one to a crystal that really has none.", "r²SCAN puts the magnetic metals Cr, Fe and Co too low in energy beside many of their compounds, so this crystal's energy above the hull may be too high."], "caution": "The crystal's structure or ground state is in some doubt; see the notes after the results.", "structure": {"cell": {"a": 8.971, "b": 3.721, "c": 9.904, "beta": 116.37}, "sites": [["Rb", "2e", 0.0078, 0.25, 0.2574], ["Fe", "2e", 0.52, 0.25, 0.6043], ["Nb", "2e", 0.4735, 0.25, 0.1776], ["Se", "2e", 0.3398, 0.25, 0.8695], ["Se", "2e", 0.6874, 0.25, 0.4586], ["Se", "2e", 0.7458, 0.25, 0.8551]], "relaxed_in": "r²SCAN", "starting_structure": "a calculated one from the Open Quantum Materials Database"}, "values": {"is_altermagnet": false, "largest_spin_moment_within_a_sphere_μB": 2.91}, "ground_state": {"method": "r²SCAN", "program": "dft", "energy_above_hull_meV_per_atom": 40, "magnetic_order": "antiferromagnetic", "kind_of_order_is_decided_in_this_method": false}, "notes_on_the_results": {"notes": ["It isn't an altermagnet, since a translation takes one spin's atoms to the other's, which makes the two spins' bands the same at every k-point. None of the orders that were searched is one.", "The remaining notes are on the crystal's structure and ground state.", "The magnetic order is undecided, since the lowest states are too close to rank with confidence.", "The gap depends on the order: in r²SCAN and on the same k-points, another state, with a net moment of 2.0 μB per formula unit, has a gap that is 0.13 eV narrower."]}}